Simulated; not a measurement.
{"material": "Fm-3m PtSn₂(110) on Pm-3m ScPt(110)", "family": "joints between two conductors", "design": {"substrate": "ScPt", "film": "PtSn2", "fit": 1}, "method": "One abrupt interface between two stoichiometric slabs in vacuum, at 0 K, with the film strained to the substrate. Indices are on the axes of each space group's standard setting. Each crystal was relaxed beforehand in r²SCAN+rVV10 in VASP. The learned potential PET-MAD ranked its faces and endings, and with D3 chose the arrangement, and but for magnetic metals and some other magnets set the film's thinning and inner displacements and each slab's far face, which DFT holds as they are. r²SCAN+rVV10 in our DFT code (PAW, 480 eV, dipole correction) relaxed up to 6 Å on each side of the interface, and the same atoms of each slab alone, for up to three pairs of endings. The values are those of the pair with the highest work of separation less the cost of its two cuts, which is the potential's less what the bare slabs gain in DFT.", "check_against_measurements": {"summary": "The works were compared with published values for 30 pairs. The 6 pairs of solid elements, whose values rest on estimated surface energies, were 0.27 J/m² off (root mean square), but the 24 of a metal on a carbide, nitride or boride, mostly measured as liquid drops and then raised by 28% (the median by which the solid metals' calculated surface energies exceed their liquids' measured surface tensions), were 1.3 J/m² too high on average, and their differences hardly beat predicting none (1.15 against 1.26 J/m²). The work functions of 41 faces, nearly all of elements, were 0.31 eV off, and 0.11 eV too low on average. Works between other compounds, and the distance, are unchecked. About a fifth of the library was added after this comparison: most of its magnets, ordered alloys and semimetals, every crystal of over 24 atoms, and those with Pr, Nd or a noble gas.", "properties": {"work of separation": {"bar": "missed, with an error in a change of 1.18 J/m², against a bar of 0.45 and 1.44 for predicting no change", "least_change_taken_as_resolved": "1.45 J/m²"}, "contact potential": {"bar": "missed, with an error in a change of 0.41 eV, against a bar of 0.30 and 0.82 for predicting no change", "least_change_taken_as_resolved": "0.45 eV"}}}, "warnings": ["Nothing tests how far the two crystals would react in time, or whether this interface could be grown. Other faces, endings or oxygen contents can give very different values."], "substrate": {"formula": "ScPt", "space_group": "Pm-3m", "lattice_lengths_A": [3.282, 3.282, 3.282], "face": "(110)", "cells_in_the_ending": 1, "outer_planes_before_relaxing": "ScPt, ScPt at 2.3 Å", "on_the_relaxed_bare_face": "each element's outermost atom lies at a depth of 0.0 Å for Sc and 0.2 Å for Pt", "bare_work_function_eV": 3.68}, "film": {"formula": "PtSn2", "space_group": "Fm-3m", "lattice_lengths_A": [6.455, 6.455, 6.455], "face": "(110)", "cells_in_the_ending": 1, "outer_planes_before_relaxing": "PtSn₂, PtSn₂ at 2.3 Å", "on_the_relaxed_bare_face": "each element's outermost atom lies at a depth of 0.0 Å for Sn and 0.3 Å for Pt", "note": "The lattice lengths are the unstrained crystal's, and the bare levels the strained film's.", "bare_work_function_eV": 4.6}, "fit": "1 cell of PtSn₂(110) on 2 of ScPt(110), with [1-10] along [1-10], in 30.5 Å² and 38 atoms; the film is strained by +1.7% and +1.7% in the plane and −1.8% along its normal", "values": {"work_of_separation_J_per_m2": 2.21, "shortest_distance_across_A": 2.81, "contact_potential_eV": 0.92}, "standard_errors": {}, "definitions": {"work_of_separation_J_per_m2": "The energy to part the interface into two relaxed slabs, with the film still strained.", "shortest_distance_across_A": "The shortest distance between an atom of the substrate and one of the film.", "contact_potential_eV": "The film's work function less the substrate's, on the bare faces that join."}, "search": ["the learned potential PET-MAD, with D3's dispersion, relaxed 32 placings, and has a work of separation of 2.37 J/m² for this one", "ScPt ends, before relaxing and in one cell of its face, in ScPt, ScPt at 2.3 Å", "PtSn₂ ends, before relaxing and in one cell of its face, in PtSn₂, PtSn₂ at 2.3 Å"], "other_endings": [], "bonding": "shortest distance across 2.81 Å (Sn–Pt, the film's atom first); contacts within 1.17 times their covalent radii and 0.7 Å of both atoms' shortest: Sn–Pt 13.1 per nm² at 2.81–2.98 Å, Pt–Sc 6.6 per nm² at 2.85 Å, Sn–Sc 13.1 per nm² at 3.20–3.21 Å", "structure": {"cell_A": [[0.0, 4.642, 0.0], [-6.564, 0.0, 0.0], [0.0, 0.0, 36.0]], "symbols": "Sc Pt Sc Pt Sc Pt Sc Pt Sc Pt Sc Pt Sc Pt Sc Pt Sc Pt Sc Pt Pt Sn Sn Pt Sn Sn Pt Sn Sn Pt Sn Sn Pt Sn Sn Pt Sn Sn", "substrate_atoms": 20, "positions_from_the_learned_potential_A": [[-3.28, 4.63, 6.58], [-1.64, 2.31, 6.83], [-3.28, 2.31, 8.92], [-1.64, 4.63, 8.88], [-3.28, 0.0, 11.21], [-1.64, 2.32, 11.21], [-3.25, 2.34, 13.47], [-1.65, 0.03, 13.65], [-3.31, 0.02, 15.91], [-1.64, 2.34, 15.79], [-6.56, 4.63, 6.58], [-4.92, 2.31, 6.83], [-0.0, 2.31, 8.92], [-4.93, 4.63, 8.88], [0.0, 0.0, 11.21], [-4.92, 2.32, 11.21], [-0.03, 2.34, 13.46], [-4.92, 0.03, 13.57], [-6.54, 0.02, 15.9], [-4.93, 2.35, 15.48], [-1.64, 2.33, 29.15], [-0.01, 0.01, 29.42], [-3.27, 0.01, 29.42], [-4.92, 0.01, 27.04], [-3.33, 2.33, 27.1], [-6.51, 2.33, 27.11], [-1.63, 2.33, 24.86], [-0.02, 0.01, 24.86], [-3.25, 0.01, 24.86], [-4.92, 0.01, 22.62], [-3.3, 2.33, 22.62], [-6.54, 2.33, 22.62], [-1.64, 2.33, 20.39], [-0.04, 0.01, 20.4], [-3.23, 0.01, 20.4], [-4.92, 0.0, 18.24], [-3.29, 2.33, 18.08], [-6.55, 2.33, 18.08]], "relaxed_positions_A": [[-3.28, 4.63, 6.58], [-1.64, 2.31, 6.83], [-3.28, 2.31, 8.92], [-1.64, 4.63, 8.88], [-3.28, 0.0, 11.21], [-1.64, 2.32, 11.21], [-3.27, 2.34, 13.49], [-1.64, 0.03, 13.68], [-3.3, 0.02, 15.88], [-1.64, 2.34, 15.81], [-6.56, 4.63, 6.58], [-4.92, 2.31, 6.83], [-0.0, 2.31, 8.92], [-4.93, 4.63, 8.88], [0.0, 0.0, 11.21], [-4.92, 2.32, 11.21], [-0.01, 2.34, 13.49], [-4.92, 0.03, 13.55], [-6.55, 0.02, 15.88], [-4.92, 2.36, 15.6], [-1.64, 2.34, 29.17], [-0.01, 0.02, 29.45], [-3.27, 0.01, 29.44], [-4.92, 0.01, 27.07], [-3.33, 2.33, 27.13], [-6.51, 2.33, 27.13], [-1.64, 2.33, 24.88], [-0.02, 0.01, 24.88], [-3.26, 0.01, 24.88], [-4.92, 0.01, 22.64], [-3.3, 2.33, 22.64], [-6.54, 2.33, 22.64], [-1.64, 2.33, 20.42], [-0.04, 0.01, 20.39], [-3.24, 0.01, 20.39], [-4.92, 0.01, 18.22], [-3.28, 2.34, 18.09], [-6.56, 2.34, 18.09]], "largest_force_eV_per_A": 0.016}, "run_times": ["structure search with the learned potential PET-MAD and D3 (38 atoms): 81 s on 16 vCPUs (AMD EPYC).", "r²SCAN+rVV10 relaxation of a slab in our DFT code, 3 runs (18 to 38 atoms): 26 to 79 s each on 16 vCPUs (AMD EPYC, Intel Xeon).", "r²SCAN+rVV10 single point of a slab in our DFT code, 3 runs (18 to 38 atoms): 14 to 84 s each on 16 vCPUs (AMD EPYC, Intel Xeon)."]}